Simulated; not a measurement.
{"formula": "CuAgAu2", "space_group": "P4/mmm", "property": "plasma frequency and Fermi velocity", "method": {"name": "r²SCAN", "program": "The DFT code and BoltzTraP2 26.3.1", "known_error": "In our tests on 28 metals, its plasma frequencies missed the measured ones by 13% in the median and were mostly too high, most of all in the magnets Fe and FeSn, at 1.7 and 2.6 times the measured."}, "notes": ["BoltzTraP2 interpolated the bands from 1887 irreducible k-points. The sums over the Fermi surface are at 300 K, without spin–orbit coupling. The plasma frequency is Drude's, unscreened. All electrons are taken to have one mean free path λ, which isn't calculated. Correlations that make electrons heavier are left out."], "values": {"plasma_frequency_eV": 8.35, "rms_fermi_velocity_1e5_m_per_s": 12.6, "resistivity_times_mean_free_path_1e-16_ohm_m2": 9.09, "lowest_plasma_frequency_eV": 7.71, "highest_plasma_frequency_eV": 8.65, "resistivity_times_mean_free_path_along_best_axis_1e-16_ohm_m2": 8.36, "resistivity_times_mean_free_path_along_worst_axis_1e-16_ohm_m2": 11.0}, "structure": {"cell": {"a": 2.892, "c": 7.627}, "sites": [["Cu", "1a", 0, 0, 0], ["Ag", "1b", 0, 0, 0.5], ["Au", "2h", 0.5, 0.5, 0.2261]], "relaxed_in": "r²SCAN", "starting_structure": "a calculated one from the Alexandria database"}, "ground_state": {"method": "r²SCAN", "program": "dft", "energy_above_hull_meV_per_atom": 0, "magnetic_order": "none"}, "notes_on_the_results": {"notes": ["The plasma frequency is 8.65 eV in the ab plane and 7.71 along c, with a root mean square of 8.35. On their own k-mesh, these sums have 0.27 states per eV and atom at the Fermi level.", "The resistivity times λ is 8.36 × 10⁻¹⁶ Ω m² in the ab plane and 11.0 along c, with a harmonic mean of 9.09."]}, "run_times": {"this_property": ["r²SCAN single point with band energies, 6 runs (4 atoms, 726 k-points): from 13 s (bands at 126 k-points) to 19 s (bands at 702 k-points) on 4 vCPUs (AMD EPYC), summing to 93 s.", "r²SCAN single point with band energies, 2 runs (4 atoms, 726 k-points): 10 s (bands at 944 k-points) and 12 s (bands at 943 k-points) on 16 vCPUs (AMD EPYC).", "BoltzTraP2, band interpolation and Boltzmann transport, 4 runs (4 atoms, 4 bands): from 8 s (126 irreducible k-points) to 27 s (1,887 irreducible k-points) on 4 vCPUs (Intel Xeon), summing to 55 s.", "Together these used 16 vCPU-minutes."]}}